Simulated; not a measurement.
{"pair": "Si–Tc", "atomic_numbers": [14, 43], "series": ["Short-range repulsion between Si and another atom", "Short-range repulsion between Tc and another atom"], "about": "The energy of two neutral atoms as they're pushed together, over that of the separate atoms in the same method. It sets how an ion scatters and slows in plasma etching, sputtering and implantation. Each value is that of the lowest electronic state found with the nuclei at rest. A real collision can be too fast to stay in that state, and can eject electrons, and in a solid the neighbours change the last few eV.", "method": "All-electron calculations in PySCF, spin-unrestricted, with scalar relativity (spin-free X2C), Gaussian nuclei, density fitting and no spin–orbit coupling. The basis is Dyall's uncontracted all-electron triple-zeta one, to which we added even-tempered diffuse functions, and d and f functions in its gaps. It has no counterpoise correction. Of the functionals, r²SCAN is the main one, and only ωB97M-V has a term for dispersion.", "search": "At each distance r²SCAN searched the spins and the numbers of filled σ, π, δ and φ orbitals, in the like double-zeta basis, with real orbitals and the symmetry C2v. It moved one electron at a time, tried the neighbouring distances' configurations and orbitals, and tried opposite spins on the two atoms. The other methods ranked up to twelve of its configurations within 2 eV of its lowest, in that basis. Its own lowest few and each of theirs were then run in the triple-zeta basis, where each method gives its lowest. They all start from r²SCAN's orbitals, so they can miss a state that it puts higher or lacks, as where Hartree–Fock would part the two spins further, or slide into another of the same symmetry. No solution's stability was tested, so one may be a saddle point, and too high. For each free atom, up to eight within 2 eV were run in every method. A d-block atom was also run from every high-spin filling of its s and d orbitals, and of their hybrids. Under about 100 eV, Hartree–Fock then made a like search of its own for the pair, and gives the lower of its two results. MP2 and CCSD(T) weren't run on that search's states. Since r²SCAN doesn't keep Tc's d⁵s², every method, with MP2 and CCSD(T), was also run under about 15 eV from the free atoms' Hartree–Fock orbitals, with Tc in that state and any spins opposed, and gives its lowest result.", "correlated_methods": "CCSD(T) is unrestricted MP2 in the triple-zeta basis, plus the difference between CCSD(T) and MP2 in the double-zeta one, without its highest empty orbitals. For the pair it's the lowest over the configurations that are lowest in r²SCAN, ωB97M-V or MP2. A run with an amplitude over 0.6 has broken down, and isn't counted, for the pair or for an atom. CCSD(T) also needs the same Hartree–Fock determinant in both bases. So under 100 eV it isn't given where a jump in the difference between their MP2 correlation energies suggests otherwise, as at about 0.2% of points. MP2 and CCSD(T) correlate the outer 27 of the 57 electrons, and are given only at distances where a gap still lies between those and the rest. In MP2 tests of four heavy pairs that freeze shallow shells, that raised the repulsion by up to 4% at 20 to 110 eV, and by up to 16% at a few eV.", "formulas": "ZBL, Kr–C and Molière aren't calculations of this pair. They're the general screened Coulomb formulas that simulators of sputtering and implantation use, with the last two on Firsov's screening length, as in SDTrimSP's manual (Mutzke et al., report IPP 2019-02).", "numerical_checks": "A sample of 89 pairs was searched again, about twice as widely. Atoms with open d shells are the hardest to search, and there is one such atom in 39 of those pairs, and two in 14. Of the sample's 1845 distances, the second search was over 0.05 eV lower at 5 (at worst by 0.08 eV, for Mg–La at 2.2 Å, or 4% of its energy of 2.11 eV), and the first at 4 (at worst by 0.12 eV, for Br–Zr at 2 Å, or 7.1% of its energy of -1.67 eV). At 24 test geometries of 12 pairs, a much finer grid, exact integrals on the same density, and dropping fewer nearly dependent functions each moved r²SCAN's repulsion by at most 0.004 eV, and at most 0.7%.", "lab_check": "This sort of pair hasn't been checked against measurements, which we have only for pairs of noble gases. Pairs of noble gases missed our check against 26 curves of 14 pairs, which were fitted to the scattering of fast beams between 1954 and 1974, and mostly come from one review (Leonas, Sov. Phys. Usp. 15, 266 (1973)). At the middles of those curves, from 0.4 to 78 eV, r²SCAN's closest approach is off by a mean 5.4% (the mark was 5%, the signed mean is +3.7% and the worst 13%), CCSD(T)'s by 5.4% and the ZBL formula's by 9.7%. In its changes between pairs, of a mean 0.61 Å, r²SCAN is off by 21% (the mark was a third), with the right sign in 219 of the 222 over 0.1 Å.", "doubts": ["Some of these results are doubtful; see the notes after them."], "free_atoms_in_r²SCAN": {"Si": {"spin": 2, "highest_filled_level_eV": -4.9}, "Tc": {"spin": 5, "highest_filled_level_eV": -3.62}}, "energies_eV": [{"distance_Å": 0.2, "r²SCAN": 10929.9, "LDA": 10910.8, "PBE0": 10926.3, "ωB97M-V": 10931.0, "Hartree–Fock": 10942.3, "MP2": 10936.7, "CCSD(T)": 10938.4, "ZBL": 10825.8, "Kr–C": 10691.8, "Molière": 10383.1}, {"distance_Å": 0.25, "r²SCAN": 6693.8, "LDA": 6678.6, "PBE0": 6691.0, "ωB97M-V": 6694.7, "Hartree–Fock": 6702.7, "MP2": 6697.7, "CCSD(T)": 6699.2, "ZBL": 6684.5, "Kr–C": 6661.1, "Molière": 6608.5}, {"distance_Å": 0.3, "r²SCAN": 4379.6, "LDA": 4366.4, "PBE0": 4377.4, "ωB97M-V": 4380.5, "Hartree–Fock": 4387.7, "MP2": 4382.8, "CCSD(T)": 4384.1, "ZBL": 4368.0, "Kr–C": 4391.4, "Molière": 4491.8}, {"distance_Å": 0.35, "r²SCAN": 3036.5, "LDA": 3024.5, "PBE0": 3034.8, "ωB97M-V": 3037.4, "Hartree–Fock": 3045.3, "MP2": 3039.9, "CCSD(T)": 3041.3, "ZBL": 2976.7, "Kr–C": 3013.4, "Molière": 3196.1}, {"distance_Å": 0.4, "r²SCAN": 2183.7, "LDA": 2172.6, "PBE0": 2182.3, "ωB97M-V": 2184.3, "Hartree–Fock": 2194.3, "MP2": 2186.8, "CCSD(T)": 2188.4, "ZBL": 2096.4, "Kr–C": 2131.6, "Molière": 2349.6}, {"distance_Å": 0.45, "r²SCAN": 1568.7, "LDA": 1560.1, "PBE0": 1567.5, "ωB97M-V": 1569.1, "Hartree–Fock": 1576.1, "MP2": 1570.0, "CCSD(T)": 1571.4, "ZBL": 1516.0, "Kr–C": 1544.8, "Molière": 1768.8}, {"distance_Å": 0.5, "r²SCAN": 1140.6, "LDA": 1133.5, "PBE0": 1139.7, "ωB97M-V": 1140.9, "Hartree–Fock": 1146.7, "MP2": 1141.0, "CCSD(T)": 1142.3, "ZBL": 1120.4, "Kr–C": 1142.3, "Molière": 1355.2}, {"distance_Å": 0.6, "r²SCAN": 647.7, "LDA": 642.3, "PBE0": 647.3, "ωB97M-V": 648.1, "Hartree–Fock": 653.4, "MP2": 647.9, "CCSD(T)": 648.8, "ZBL": 644.2, "Kr–C": 655.6, "Molière": 825.9}, {"distance_Å": 0.7, "r²SCAN": 396.7, "LDA": 392.0, "PBE0": 396.4, "ωB97M-V": 396.9, "Hartree–Fock": 402.7, "MP2": 397.1, "CCSD(T)": 397.9, "ZBL": 390.2, "Kr–C": 396.0, "Molière": 520.7}, {"distance_Å": 0.8, "r²SCAN": 251.5, "LDA": 247.3, "PBE0": 251.1, "ωB97M-V": 251.5, "Hartree–Fock": 257.3, "MP2": 251.7, "CCSD(T)": 252.6, "ZBL": 245.6, "Kr–C": 248.6, "Molière": 335.9}, {"distance_Å": 0.9, "r²SCAN": 160.0, "LDA": 156.0, "PBE0": 159.7, "ωB97M-V": 160.0, "Hartree–Fock": 165.6, "MP2": 160.0, "CCSD(T)": 160.9, "ZBL": 159.3, "Kr–C": 160.8, "Molière": 220.4}, {"distance_Å": 1.0, "r²SCAN": 100.3, "LDA": 96.75, "PBE0": 100.0, "ωB97M-V": 100.3, "Hartree–Fock": 106.1, "MP2": 100.1, "CCSD(T)": 101.1, "ZBL": 105.8, "Kr–C": 106.4, "Molière": 146.4}, {"distance_Å": 1.1, "r²SCAN": 62.58, "LDA": 59.43, "PBE0": 62.39, "ωB97M-V": 62.49, "Hartree–Fock": 68.28, "MP2": 62.15, "CCSD(T)": 63.26, "ZBL": 71.77, "Kr–C": 71.65, "Molière": 98.31}, {"distance_Å": 1.2, "r²SCAN": 38.86, "LDA": 36.17, "PBE0": 38.86, "ωB97M-V": 38.82, "Hartree–Fock": 44.16, "MP2": 38.11, "CCSD(T)": 39.46, "ZBL": 49.55, "Kr–C": 48.93, "Molière": 66.55}, {"distance_Å": 1.3, "r²SCAN": 23.52, "LDA": 21.08, "PBE0": 23.52, "ωB97M-V": 23.36, "Hartree–Fock": 28.59, "MP2": 22.79, "CCSD(T)": 24.07, "ZBL": 34.76, "Kr–C": 33.79, "Molière": 45.37}, {"distance_Å": 1.4, "r²SCAN": 13.82, "LDA": 11.6, "PBE0": 13.8, "ωB97M-V": 13.54, "Hartree–Fock": 18.39, "MP2": 13.08, "CCSD(T)": 14.28, "ZBL": 24.74, "Kr–C": 23.53, "Molière": 31.11}, {"distance_Å": 1.5, "r²SCAN": 7.221, "LDA": 5.201, "PBE0": 7.122, "ωB97M-V": 7.156, "Hartree–Fock": 11.53, "MP2": 6.903, "CCSD(T)": 7.707, "ZBL": 17.85, "Kr–C": 16.51, "Molière": 21.44}, {"distance_Å": 1.6, "r²SCAN": 2.76, "LDA": 0.897, "PBE0": 2.734, "ωB97M-V": 2.823, "Hartree–Fock": 7.108, "MP2": 2.693, "CCSD(T)": 3.3, "ZBL": 13.04, "Kr–C": 11.65, "Molière": 14.85}, {"distance_Å": 1.8, "r²SCAN": -1.942, "LDA": -3.576, "PBE0": -1.817, "ωB97M-V": -1.579, "Hartree–Fock": 2.383, "MP2": -1.577, "CCSD(T)": -1.29, "ZBL": 7.197, "Kr–C": 5.882, "Molière": 7.198}, {"distance_Å": 2.0, "r²SCAN": -3.605, "LDA": -5.059, "PBE0": -3.378, "ωB97M-V": -2.959, "Hartree–Fock": 0.212, "MP2": -2.901, "CCSD(T)": -2.843, "ZBL": 4.129, "Kr–C": 3.013, "Molière": 3.533}], "closest_approach": {"about": "The turning point of a head-on collision with that energy in the centre-of-mass frame, by interpolating each method's energies.", "values": [{"energy_eV": 1, "distance_Å": {"r²SCAN": 1.655, "LDA": 1.597, "PBE0": 1.656, "ωB97M-V": 1.66, "Hartree–Fock": 1.889, "MP2": 1.657, "CCSD(T)": 1.676, "ZBL": 2.565, "Kr–C": 2.337, "Molière": 2.362}, "formulas'_errors_in_%_of_r²SCAN's_distance": {"ZBL": 55.0, "Kr–C": 41.2, "Molière": 42.7}, "of_the_methods_but_Hartree–Fock": {"spread_in_%_of_r²SCAN's_distance": 4.8, "against_ZBL": "all stop the atoms closer together"}}, {"energy_eV": 3, "distance_Å": {"r²SCAN": 1.593, "LDA": 1.546, "PBE0": 1.592, "ωB97M-V": 1.595, "Hartree–Fock": 1.766, "MP2": 1.591, "CCSD(T)": 1.609, "ZBL": 2.121, "Kr–C": 2.001, "Molière": 2.046}, "formulas'_errors_in_%_of_r²SCAN's_distance": {"ZBL": 33.1, "Kr–C": 25.6, "Molière": 28.4}, "of_the_methods_but_Hartree–Fock": {"spread_in_%_of_r²SCAN's_distance": 4.0, "against_ZBL": "all stop the atoms closer together"}}, {"energy_eV": 10, "distance_Å": {"r²SCAN": 1.453, "LDA": 1.422, "PBE0": 1.452, "ωB97M-V": 1.45, "Hartree–Fock": 1.53, "MP2": 1.445, "CCSD(T)": 1.46, "ZBL": 1.688, "Kr–C": 1.644, "Molière": 1.709}, "formulas'_errors_in_%_of_r²SCAN's_distance": {"ZBL": 16.1, "Kr–C": 13.2, "Molière": 17.6}, "of_the_methods_but_Hartree–Fock": {"spread_in_%_of_r²SCAN's_distance": 2.7, "against_ZBL": "all stop the atoms closer together"}}, {"energy_eV": 30, "distance_Å": {"r²SCAN": 1.252, "LDA": 1.236, "PBE0": 1.252, "ωB97M-V": 1.252, "Hartree–Fock": 1.289, "MP2": 1.247, "CCSD(T)": 1.256, "ZBL": 1.343, "Kr–C": 1.333, "Molière": 1.41}, "formulas'_errors_in_%_of_r²SCAN's_distance": {"ZBL": 7.2, "Kr–C": 6.4, "Molière": 12.6}, "of_the_methods_but_Hartree–Fock": {"spread_in_%_of_r²SCAN's_distance": 1.6, "against_ZBL": "all stop the atoms closer together"}}, {"energy_eV": 100, "distance_Å": {"r²SCAN": 1.001, "LDA": 0.993, "PBE0": 1.0, "ωB97M-V": 1.001, "Hartree–Fock": 1.013, "MP2": 1.0, "CCSD(T)": 1.002, "ZBL": 1.014, "Kr–C": 1.015, "Molière": 1.096}, "formulas'_errors_in_%_of_r²SCAN's_distance": {"ZBL": 1.4, "Kr–C": 1.5, "Molière": 9.5}, "of_the_methods_but_Hartree–Fock": {"spread_in_%_of_r²SCAN's_distance": 0.9, "against_ZBL": "all stop the atoms closer together"}}, {"energy_eV": 300, "distance_Å": {"r²SCAN": 0.761, "LDA": 0.758, "PBE0": 0.761, "ωB97M-V": 0.761, "Hartree–Fock": 0.765, "MP2": 0.761, "CCSD(T)": 0.762, "ZBL": 0.756, "Kr–C": 0.759, "Molière": 0.827}, "formulas'_errors_in_%_of_r²SCAN's_distance": {"ZBL": -0.7, "Kr–C": -0.3, "Molière": 8.6}, "of_the_methods_but_Hartree–Fock": {"spread_in_%_of_r²SCAN's_distance": 0.5, "against_ZBL": "all stop the atoms farther apart"}}, {"energy_eV": 1000, "distance_Å": {"r²SCAN": 0.522, "LDA": 0.521, "PBE0": 0.522, "ωB97M-V": 0.522, "Hartree–Fock": 0.523, "MP2": 0.522, "CCSD(T)": 0.522, "ZBL": 0.52, "Kr–C": 0.523, "Molière": 0.56}, "formulas'_errors_in_%_of_r²SCAN's_distance": {"ZBL": -0.4, "Kr–C": 0.2, "Molière": 7.4}, "of_the_methods_but_Hartree–Fock": {"spread_in_%_of_r²SCAN's_distance": 0.3, "against_ZBL": "all stop the atoms farther apart"}}, {"energy_eV": 3000, "distance_Å": {"r²SCAN": 0.3518, "LDA": 0.3512, "PBE0": 0.3517, "ωB97M-V": 0.3518, "Hartree–Fock": 0.3522, "MP2": 0.3519, "CCSD(T)": 0.352, "ZBL": 0.3489, "Kr–C": 0.3506, "Molière": 0.3599}, "formulas'_errors_in_%_of_r²SCAN's_distance": {"ZBL": -0.8, "Kr–C": -0.3, "Molière": 2.3}, "of_the_methods_but_Hartree–Fock": {"spread_in_%_of_r²SCAN's_distance": 0.2, "against_ZBL": "all stop the atoms farther apart"}}]}, "momentum_transfer_cross_section": {"about": "The classical scattering integral of 1 − cos θ over the impact area, at that energy in the centre-of-mass frame, by our own quadrature. A calculated curve counts only where it's positive, so the pair's attraction is left out. The nuclear stopping is the energy that the moving atom loses to one at rest, integrated over the impact area, and so is that area times half its loss in a head-on collision. It's for the elements' mean masses, and leaves out electronic stopping.", "values": [{"energy_eV": 100, "area_Å²": {"r²SCAN": 3.67, "LDA": 3.61, "PBE0": 3.67, "ωB97M-V": 3.67, "Hartree–Fock": 3.78, "MP2": 3.66, "CCSD(T)": 3.69, "ZBL": 3.85, "Kr–C": 3.85, "Molière": 4.42}, "formulas'_errors_in_%_of_r²SCAN's_area": {"ZBL": 4.7, "Kr–C": 4.8, "Molière": 20.4}, "nuclear_stopping": {"Si on Tc": {"energy_in_the_laboratory_eV": 129, "eV_Å²": {"r²SCAN": 164.0, "ZBL": 171.0}}, "Tc on Si": {"energy_in_the_laboratory_eV": 449, "eV_Å²": {"r²SCAN": 571.0, "ZBL": 598.0}}}}, {"energy_eV": 300, "area_Å²": {"r²SCAN": 2.24, "LDA": 2.22, "PBE0": 2.24, "ωB97M-V": 2.24, "Hartree–Fock": 2.27, "MP2": 2.24, "CCSD(T)": 2.25, "ZBL": 2.21, "Kr–C": 2.22, "Molière": 2.63}, "formulas'_errors_in_%_of_r²SCAN's_area": {"ZBL": -1.6, "Kr–C": -0.8, "Molière": 17.2}, "nuclear_stopping": {"Si on Tc": {"energy_in_the_laboratory_eV": 386, "eV_Å²": {"r²SCAN": 300.0, "ZBL": 295.0}}, "Tc on Si": {"energy_in_the_laboratory_eV": 1346, "eV_Å²": {"r²SCAN": 1050.0, "ZBL": 1030.0}}}}, {"energy_eV": 1000, "area_Å²": {"r²SCAN": 1.11, "LDA": 1.1, "PBE0": 1.11, "ωB97M-V": 1.11, "Hartree–Fock": 1.11, "MP2": 1.11, "CCSD(T)": 1.11, "ZBL": 1.09, "Kr–C": 1.1, "Molière": 1.3}, "formulas'_errors_in_%_of_r²SCAN's_area": {"ZBL": -1.4, "Kr–C": -0.2, "Molière": 17.1}, "nuclear_stopping": {"Si on Tc": {"energy_in_the_laboratory_eV": 1287, "eV_Å²": {"r²SCAN": 494.0, "ZBL": 487.0}}, "Tc on Si": {"energy_in_the_laboratory_eV": 4486, "eV_Å²": {"r²SCAN": 1720.0, "ZBL": 1700.0}}}}, {"energy_eV": 3000, "area_Å²": {"r²SCAN": 0.532, "LDA": 0.53, "PBE0": 0.531, "ωB97M-V": 0.532, "Hartree–Fock": 0.533, "MP2": 0.532, "CCSD(T)": 0.532, "ZBL": 0.519, "Kr–C": 0.525, "Molière": 0.58}, "formulas'_errors_in_%_of_r²SCAN's_area": {"ZBL": -2.5, "Kr–C": -1.2, "Molière": 9.1}, "nuclear_stopping": {"Si on Tc": {"energy_in_the_laboratory_eV": 3861, "eV_Å²": {"r²SCAN": 711.0, "ZBL": 694.0}}, "Tc on Si": {"energy_in_the_laboratory_eV": 13458, "eV_Å²": {"r²SCAN": 2480.0, "ZBL": 2420.0}}}}]}, "electronic_states": {"about": "In r²SCAN. The screening is the energy as a share of the bare nuclei's repulsion. The spin is the excess of electrons with one spin over those with the other, or 2S. Where S² is well over S(S + 1), the determinant mixes several spin states, and its spin needn't be the true ground state's. Other methods' spins are given where their lowest configuration's differs. A dipole is positive if the second atom's end is. The next configuration's energy is over the lowest's, and is given only where one that was run lies within 1 eV. It has to differ in its numbers of σ, π, δ or φ electrons, or of doubly filled orbitals.", "values": [{"distance_Å": 0.2, "screening": 0.252, "electrons": "23 σ, 26 π, 8 δ", "spin": 3, "S²": 3.75, "highest_filled_level_eV": -4.58, "dipole_D": 0.81, "next_configuration_eV": 0.49, "starts_tried": 10}, {"distance_Å": 0.25, "screening": 0.193, "electrons": "23 σ, 26 π, 8 δ", "spin": 3, "S²": 3.75, "highest_filled_level_eV": -4.58, "dipole_D": -0.11, "next_configuration_eV": 0.61, "starts_tried": 12}, {"distance_Å": 0.3, "screening": 0.152, "electrons": "23 σ, 26 π, 8 δ", "spin": 3, "S²": 3.75, "highest_filled_level_eV": -4.55, "dipole_D": -0.89, "next_configuration_eV": 0.63, "starts_tried": 13}, {"distance_Å": 0.35, "screening": 0.123, "electrons": "23 σ, 26 π, 8 δ", "spin": 3, "S²": 3.75, "highest_filled_level_eV": -4.48, "dipole_D": -1.56, "next_configuration_eV": 0.59, "starts_tried": 13}, {"distance_Å": 0.4, "screening": 0.101, "electrons": "25 σ, 24 π, 8 δ", "spin": 1, "S²": 0.75, "highest_filled_level_eV": -3.96, "dipole_D": -1.22, "spin_in_other_methods": {"Hartree–Fock": 3}, "next_configuration_eV": 0.52, "starts_tried": 9}, {"distance_Å": 0.45, "screening": 0.0814, "electrons": "25 σ, 24 π, 8 δ", "spin": 1, "S²": 0.75, "highest_filled_level_eV": -3.78, "dipole_D": 0.64, "starts_tried": 7}, {"distance_Å": 0.5, "screening": 0.0658, "electrons": "25 σ, 24 π, 8 δ", "spin": 1, "S²": 0.76, "highest_filled_level_eV": -4.02, "dipole_D": 1.03, "starts_tried": 6}, {"distance_Å": 0.6, "screening": 0.0448, "electrons": "25 σ, 24 π, 8 δ", "spin": 1, "S²": 0.77, "highest_filled_level_eV": -4.11, "dipole_D": 0.94, "next_configuration_eV": 0.47, "starts_tried": 7}, {"distance_Å": 0.7, "screening": 0.032, "electrons": "24 σ, 25 π, 8 δ", "spin": 1, "S²": 0.76, "highest_filled_level_eV": -3.76, "dipole_D": 2.78, "next_configuration_eV": 0.66, "starts_tried": 13}, {"distance_Å": 0.8, "screening": 0.0232, "electrons": "24 σ, 25 π, 8 δ", "spin": 1, "S²": 0.76, "highest_filled_level_eV": -3.6, "dipole_D": 2.11, "next_configuration_eV": 0.62, "starts_tried": 7}, {"distance_Å": 0.9, "screening": 0.0166, "electrons": "25 σ, 24 π, 8 δ", "spin": 1, "S²": 0.76, "highest_filled_level_eV": -3.6, "dipole_D": 0.32, "next_configuration_eV": 0.17, "starts_tried": 14}, {"distance_Å": 1.0, "screening": 0.0116, "electrons": "25 σ, 24 π, 8 δ", "spin": 1, "S²": 0.76, "highest_filled_level_eV": -3.74, "dipole_D": 1.52, "next_configuration_eV": 0.97, "starts_tried": 14}, {"distance_Å": 1.1, "screening": 0.00794, "electrons": "25 σ, 24 π, 8 δ", "spin": 1, "S²": 0.76, "highest_filled_level_eV": -3.87, "dipole_D": 1.91, "next_configuration_eV": 0.92, "starts_tried": 14}, {"distance_Å": 1.2, "screening": 0.00538, "electrons": "26 σ, 24 π, 7 δ", "spin": 1, "S²": 0.79, "highest_filled_level_eV": -3.54, "dipole_D": 2.03, "spin_in_other_methods": {"Hartree–Fock": 3}, "next_configuration_eV": 0.24, "starts_tried": 42}, {"distance_Å": 1.3, "screening": 0.00353, "electrons": "26 σ, 24 π, 7 δ", "spin": 1, "S²": 0.77, "highest_filled_level_eV": -3.53, "dipole_D": 1.2, "spin_in_other_methods": {"Hartree–Fock": 3}, "next_configuration_eV": 0.59, "starts_tried": 34}, {"distance_Å": 1.4, "screening": 0.00223, "electrons": "26 σ, 24 π, 7 δ", "spin": 1, "S²": 0.94, "highest_filled_level_eV": -3.27, "dipole_D": 0.52, "spin_in_other_methods": {"Hartree–Fock": 3}, "next_configuration_eV": 0.22, "starts_tried": 39}, {"distance_Å": 1.5, "screening": 0.00125, "electrons": "27 σ, 24 π, 6 δ", "spin": 3, "S²": 3.78, "highest_filled_level_eV": -4.06, "dipole_D": -0.04, "next_configuration_eV": 0.2, "starts_tried": 40}, {"distance_Å": 1.6, "screening": 0.000509, "electrons": "27 σ, 24 π, 6 δ", "spin": 3, "S²": 3.79, "highest_filled_level_eV": -4.27, "dipole_D": 0.59, "next_configuration_eV": 0.67, "starts_tried": 43}, {"distance_Å": 1.8, "screening": -0.000403, "electrons": "27 σ, 24 π, 6 δ", "spin": 3, "S²": 3.83, "highest_filled_level_eV": -4.61, "dipole_D": 1.49, "spin_in_other_methods": {"MP2": 1}, "starts_tried": 32}, {"distance_Å": 2.0, "screening": -0.000832, "electrons": "27 σ, 24 π, 6 δ", "spin": 3, "S²": 3.97, "highest_filled_level_eV": -4.87, "dipole_D": 1.97, "spin_in_other_methods": {"MP2": 1}, "starts_tried": 32}]}, "convergence_with_the_basis": [{"distance_Å": 0.35, "r²SCAN_eV": {"double_zeta": 3062.2, "triple_zeta": 3036.5, "quadruple_zeta": 3033.8}, "triple_over_quadruple_in_%": 0.1}, {"distance_Å": 0.8, "r²SCAN_eV": {"double_zeta": 253.6, "triple_zeta": 251.5, "quadruple_zeta": 251.0}, "triple_over_quadruple_in_%": 0.2}, {"distance_Å": 1.3, "r²SCAN_eV": {"double_zeta": 23.91, "triple_zeta": 23.52, "quadruple_zeta": 23.45}, "triple_over_quadruple_in_%": 0.3}, {"distance_Å": 1.6, "r²SCAN_eV": {"double_zeta": 2.88, "triple_zeta": 2.76, "quadruple_zeta": 2.747}, "triple_over_quadruple_in_%": 0.5}], "against_VASP": {"about": "How close VASP's PAW files can come. These are other runs than those above: r²SCAN without spin and with Fermi smearing of 0.3 eV, for the pair and its atoms, so that both codes treat spin and occupations alike. The values are free energies. VASP had its PBE-made files, a cubic box of 11 Å and the stated cutoff. Its error is against PySCF with all electrons, and includes those of its frozen cores, its overlapping spheres, its cutoff and its box, and that of PySCF's basis. The box's reached 3.5% in tests with Cs, at 3 eV. VASP's error is given as a percentage only where the all-electron repulsion is over 3 eV. A null is a run that didn't converge or finish, as VASP's may not where its spheres overlap far.", "values": [{"distance_Å": 0.8, "all_electrons_eV": 248.5, "VASP_eV": {"Si and Tc at 400 eV": 75.59, "Si and Tc_pv at 400 eV": 131.8, "Si_sv_GW and Tc_sv_GW at 900 eV": 285.4}, "error_in_%": {"Si and Tc at 400 eV": -69.6, "Si and Tc_pv at 400 eV": -47.0, "Si_sv_GW and Tc_sv_GW at 900 eV": 14.9}}, {"distance_Å": 0.9, "all_electrons_eV": 157.0, "VASP_eV": {"Si and Tc at 400 eV": 52.84, "Si and Tc_pv at 400 eV": 90.13, "Si_sv_GW and Tc_sv_GW at 900 eV": 169.1}, "error_in_%": {"Si and Tc at 400 eV": -66.3, "Si and Tc_pv at 400 eV": -42.6, "Si_sv_GW and Tc_sv_GW at 900 eV": 7.7}}, {"distance_Å": 1.0, "all_electrons_eV": 97.53, "VASP_eV": {"Si and Tc at 400 eV": 37.22, "Si and Tc_pv at 400 eV": 61.79, "Si_sv_GW and Tc_sv_GW at 900 eV": 102.9}, "error_in_%": {"Si and Tc at 400 eV": -61.8, "Si and Tc_pv at 400 eV": -36.7, "Si_sv_GW and Tc_sv_GW at 900 eV": 5.5}}, {"distance_Å": 1.1, "all_electrons_eV": 59.76, "VASP_eV": {"Si and Tc at 400 eV": 26.2, "Si and Tc_pv at 400 eV": 41.95, "Si_sv_GW and Tc_sv_GW at 900 eV": 62.47}, "error_in_%": {"Si and Tc at 400 eV": -56.2, "Si and Tc_pv at 400 eV": -29.8, "Si_sv_GW and Tc_sv_GW at 900 eV": 4.5}}, {"distance_Å": 1.2, "all_electrons_eV": 35.93, "VASP_eV": {"Si and Tc at 400 eV": 18.22, "Si and Tc_pv at 400 eV": 27.75, "Si_sv_GW and Tc_sv_GW at 900 eV": 37.15}, "error_in_%": {"Si and Tc at 400 eV": -49.3, "Si and Tc_pv at 400 eV": -22.8, "Si_sv_GW and Tc_sv_GW at 900 eV": 3.4}}, {"distance_Å": 1.3, "all_electrons_eV": 20.73, "VASP_eV": {"Si and Tc at 400 eV": 12.16, "Si and Tc_pv at 400 eV": 17.46, "Si_sv_GW and Tc_sv_GW at 900 eV": 21.22}, "error_in_%": {"Si and Tc at 400 eV": -41.3, "Si and Tc_pv at 400 eV": -15.8, "Si_sv_GW and Tc_sv_GW at 900 eV": 2.3}}, {"distance_Å": 1.4, "all_electrons_eV": 11.0, "VASP_eV": {"Si and Tc at 400 eV": 7.293, "Si and Tc_pv at 400 eV": 9.967, "Si_sv_GW and Tc_sv_GW at 900 eV": 11.19}, "error_in_%": {"Si and Tc at 400 eV": -33.7, "Si and Tc_pv at 400 eV": -9.4, "Si_sv_GW and Tc_sv_GW at 900 eV": 1.8}}, {"distance_Å": 1.5, "all_electrons_eV": 4.632, "VASP_eV": {"Si and Tc at 400 eV": 3.251, "Si and Tc_pv at 400 eV": 4.474, "Si_sv_GW and Tc_sv_GW at 900 eV": 4.725}, "error_in_%": {"Si and Tc at 400 eV": -29.8, "Si and Tc_pv at 400 eV": -3.4, "Si_sv_GW and Tc_sv_GW at 900 eV": 2.0}}, {"distance_Å": 1.6, "all_electrons_eV": 0.447, "VASP_eV": {"Si and Tc at 400 eV": 0.021, "Si and Tc_pv at 400 eV": 0.521, "Si_sv_GW and Tc_sv_GW at 900 eV": 0.495}}, {"distance_Å": 1.8, "all_electrons_eV": -3.906, "VASP_eV": {"Si and Tc at 400 eV": -3.887, "Si and Tc_pv at 400 eV": -3.852, "Si_sv_GW and Tc_sv_GW at 900 eV": -3.885}}, {"distance_Å": 2.0, "all_electrons_eV": -5.293, "VASP_eV": {"Si and Tc at 400 eV": -5.251, "Si and Tc_pv at 400 eV": -5.275, "Si_sv_GW and Tc_sv_GW at 900 eV": -5.279}}]}, "notes_on_the_results": {"doubts": ["r²SCAN's lowest free Tc atom has a hybrid of s and dz², where Hartree–Fock's and CCSD(T)'s is d⁵s². So their curves end in unlike atoms, and r²SCAN's last few eV are less sure, as are the formulas' errors against them."]}, "run_times": ["a free atom's levels in PySCF, in r²SCAN and then Hartree–Fock, to choose its frozen core, 2 runs (1 atoms): 2 to 6 s each on 16 vCPUs (AMD EPYC).", "all-electron runs of a free atom in PySCF: a search of its configurations in r²SCAN, and then LDA, PBE0, ωB97M-V, Hartree–Fock, MP2 and CCSD(T), 2 runs (1 atoms): 12 to 128 s each on 16 vCPUs (AMD EPYC).", "all-electron runs of the pair at each distance in PySCF: a search of its configurations in r²SCAN, and then LDA, PBE0, ωB97M-V, Hartree–Fock, MP2 and CCSD(T) (2 atoms): 3,201 s on 32 vCPUs (AMD EPYC).", "a search of the pair's configurations, in all-electron Hartree–Fock in PySCF (2 atoms): 1,004 s on 16 vCPUs (AMD EPYC).", "all-electron runs of a free atom in PySCF, from each high-spin filling of its s and d orbitals: r²SCAN, LDA, PBE0, ωB97M-V, Hartree–Fock, MP2 and CCSD(T) (1 atoms): 650 s on 16 vCPUs (Intel Xeon).", "all-electron runs of the pair in PySCF, in each method, from its free atoms' Hartree–Fock orbitals (2 atoms): 1,079 s on 16 vCPUs (Intel Xeon).", "all-electron r²SCAN single points without spin in PySCF, of the pair and its atoms (2 atoms): 114 s on 16 vCPUs (Intel Xeon)."]}